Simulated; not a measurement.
{"step": "H in the O vacancy + H on a nearby anion → the vacancy + H₂, in a cell of charge +2", "site": "a vacancy of O", "place": "5.1 Å into the amorphous Al₂O₃ from interface 2, amorphous InGaZn₄O₇ over amorphous Al₂O₃", "stack": "amorphous Al₂O₃ on amorphous InGaZn₄O₇", "series": ["the reactions of one O vacancy (at O210, a vacancy of O) in a stack of amorphous Al₂O₃ on amorphous InGaZn₄O₇, by the reagent", "the step H in the O vacancy + H on a nearby anion → the vacancy + H₂, in a cell of charge +2, at the O vacancy of amorphous Al₂O₃ in a stack of amorphous Al₂O₃ on amorphous InGaZn₄O₇, by its depth at interface 2, amorphous InGaZn₄O₇ over amorphous Al₂O₃"], "model": "The clean cell has 273 atoms and is 11.0 × 11.0 Å in the plane. It repeats 14 Å of amorphous InGaZn₄O₇ and 11 Å of amorphous Al₂O₃, with no vacuum. The periodic stack has 14 Å of amorphous InGaZn₄O₇ and 11 Å of amorphous Al₂O₃, with two abrupt interfaces and no hydrogen. Both glasses were melted and quenched together, with walls to keep their cations from mixing, on the learned potential NEP89, and then annealed on the learned potential PET-MAD, while a restraint kept the layers from polarising along the normal. This one was chosen from 10 that r²SCAN relaxed, by their energies, gaps, built-in fields and odd coordinations. r²SCAN aged it by keeping whichever of 490 local disturbances lowered it, and relaxed its atoms and its period at a fixed area. The disorder of so small a cell leaves a built-in field of about 0.6 V/nm in the amorphous Al₂O₃, in r²SCAN. It is one model of many possible local structures.", "method": "Plane-wave PAW DFT in our DFT code, with waves that fade out about a cutoff of 510 eV and end at 561, the one k-point (¼, ¼, ¼) and 0.01 eV of Gaussian smearing. A model of springs sketched routes for this step, with its possible partners and the sides from which they meet. A learned potential followed those, and proposed 4 routes. The meta-GGA r²SCAN took a single point at each one's top, and relaxed the ends of the lowest 3, with all atoms free in a fixed lattice. It ran a climbing-image nudged elastic band of five inner images on 2 of them, and the one with about the lowest top is given, with a preference for the named bonds and for low ends. The screened hybrid HSE06 then relaxed that route's ends and band again. The values in the double range-separated hybrid HISS are single points on HSE06's structures. A charge's periodic images are removed by this study's own solution of Komsa and Pasquarello's model for layered dielectrics. A band edge is the bulk's in the same functional, lined up by the potential in its layer. Every functional's start, top and end were solved with a search for lower electronic states. This is one step at one site of one model, and another mechanism can be lower. The energies have no vibrations, tunnelling or temperature.", "known_errors": "Against 10 measured activation energies of H₂'s reaction with dangling bonds and of the H's loss, with zero-point terms, HSE06 was 0.35 eV off on average (16% of their size). That missed our marks, but beat predicting no change between like cases. The others' mean misses were: HISS 0.36 eV (17%), r²SCAN 0.39 eV (18%). At the Si and Ge of a channel, its barriers counted from H₂ in the gas were on average 0.33 eV too low (21%), and its energies to free an H atom 0.48 eV too high (18%). Some of the measured barriers count from H₂ dissolved in the oxide, which could move that first error by 0.1 eV (6%) either way. Those are all in Si, SiGe, SiC or SiO₂, and no other material's, passivant's or step's energy was checked. In 162 cases drawn at random, a wider search from another seed found a top over 0.1 eV lower in r²SCAN for 11, by up to 1.05 eV (65% of its barrier). In 124 cases, VASP's r²SCAN barrier on the same structures differed by 0.01 eV on average (0.9%).", "notes": ["In HSE06 and r²SCAN an atom over 5 Å away moves by over 0.4 Å between the ends, so the energies may include a change in the stack itself."], "conventions": "The reaction energy is the end's less the start's. Each is this route's own local minimum, with the reactants or the products side by side, and their lowest form can lie well under it. Atoms keep their numbers in the clean stack, but for added ones and the site's own H, which follow those, and z runs across the layers. Each near atom is given in one periodic image, so a bond may cross the cell's edge. An IAO charge is an atom's charge in our DFT code's intrinsic atomic orbitals. This thin cell's gap is wider than the bulk's, so it can hold a carrier on atoms that it would leave in a thick layer.", "bonds_in_HSE06": {"broken": ["O87–Al164", "O142–Al166", "Al155–H274", "Al182–O227", "O206–H275"], "formed": ["O133–Al182", "O135–Al169", "Al155–O227", "Al164–O206", "H274–H275"]}, "reverse_barrier_eV": {"HSE06": 1.12, "HISS": 1.26, "r²SCAN": 1.02}, "agreement_of_the_functionals": {"spread_of_the_barrier": "0.20 eV, or 15% of HSE06's barrier", "all_give_the_reaction_energy_one_sign": true}, "paths": {"HSE06": {"distance_along_it_angstrom": [0.0, 1.5, 2.97, 4.15, 5.41, 6.51, 7.49], "uncorrected_energy_eV": [0.0, 0.27, 1.25, 1.0, 0.23, 0.24, 0.2], "lengths_angstrom": {"O87–Al164": [2.0, 2.17, 2.87, 2.98, 2.91, 2.87, 2.86], "O133–Al182": [2.9, 2.9, 2.86, 2.73, 1.83, 1.81, 1.81], "O135–Al169": [2.71, 2.71, 2.77, 2.79, 2.71, 2.25, 2.18], "O142–Al166": [2.0, 3.12, 3.22, 3.25, 3.23, 3.22, 3.22], "Al151–H274": [2.11, 2.23, 2.89, 3.02, 2.94, 3.31, 2.85], "Al155–O227": [2.84, 2.92, 2.9, 2.41, 1.81, 1.8, 1.8], "Al155–H274": [1.61, 1.57, 1.75, 2.01, 2.68, 2.6, 2.77], "Al164–O206": [2.91, 2.74, 2.08, 1.96, 1.96, 1.95, 1.94], "Al165–H274": [2.04, 2.64, 3.48, 3.38, 3.36, 3.67, 3.19], "Al182–O227": [1.87, 1.86, 1.87, 1.9, 2.89, 2.98, 2.99], "O206–H275": [0.98, 0.98, 1.47, 2.43, 2.58, 2.2, 2.62], "H274–H275": [2.06, 1.69, 0.85, 0.76, 0.74, 0.74, 0.74]}}, "r²SCAN": {"distance_along_it_angstrom": [0.0, 1.38, 2.95, 4.07, 5.37, 6.45, 7.48], "uncorrected_energy_eV": [0.0, 0.24, 1.09, 0.9, 0.17, 0.15], "lengths_angstrom": {"O87–Al164": [2.01, 2.15, 2.88, 2.98, 2.93, 2.87, 2.87], "O133–Al182": [2.88, 2.89, 2.85, 2.75, 1.84, 1.81, 1.82], "O135–Al169": [2.7, 2.68, 2.75, 2.76, 2.68, 2.39, 2.22], "O142–Al166": [2.01, 3.08, 3.21, 3.23, 3.22, 3.21, 3.21], "Al151–H274": [2.11, 2.18, 2.89, 2.99, 2.98, 3.18, 2.9], "Al155–O227": [2.86, 2.92, 2.92, 2.53, 1.81, 1.8, 1.8], "Al155–H274": [1.61, 1.58, 1.75, 1.97, 2.68, 2.57, 2.87], "Al164–O206": [2.9, 2.76, 2.08, 1.96, 1.96, 1.96, 1.95], "Al165–H274": [2.04, 2.57, 3.5, 3.37, 3.43, 3.6, 3.38], "Al182–O227": [1.87, 1.87, 1.88, 1.9, 2.87, 2.97, 2.98], "O206–H275": [0.98, 0.98, 1.49, 2.39, 2.57, 2.15, 2.62], "H274–H275": [2.06, 1.73, 0.85, 0.77, 0.74, 0.74, 0.74]}}}, "hydrogen's_vibrations_in_r²SCAN": {"moving_atoms_with_all_others_held": ["H274", "H275"], "harmonic_modes_per_cm": {"start": [686, 798, 949, 1097, 1940, 3296], "top": ["198i", 598, 937, 990, 1277, 2802], "end": [165, 270, 519, 578, 733, 4373]}, "zero_point_energy_to_add_eV": {"barrier": {"H": -0.134, "D": -0.095}, "reverse_barrier": {"H": -0.002, "D": -0.002}, "reaction_energy": {"H": -0.132, "D": -0.093}}}, "rates": {"about": "Estimates as (kT/h) exp(−barrier/kT), with any zero-point term above, and with no entropy or tunnelling. They are for atoms that already lie as at that end, so the supply of a reactant isn't in them. A barrier under 0.15 eV has none, nor has a path with no top between its ends, or an end that is held or that lies over a dip. The isotope ratio is from the harmonic partition functions of the modes above. An error of 0.1 eV is a factor of 18 at 125 °C, and of 6 at 400 °C.", "forward at 125 °C": {"spread_in_decades": 2.6, "rate_over_that_with_D_for_every_moving_H": 3.2}, "forward at 400 °C": {"spread_in_decades": 1.5}, "reverse at 125 °C": {"log10_per_second": {"HSE06": -1.2, "HISS": -3.0, "r²SCAN": 0.0}, "spread_in_decades": 3.0, "rate_over_that_with_D_for_every_moving_H": 1.8}, "reverse at 400 °C": {"log10_per_second": {"HSE06": 4.8, "HISS": 3.7}, "spread_in_decades": 1.8, "rate_over_that_with_D_for_every_moving_H": 1.8}}, "electrons_in_HSE06": {"gap of amorphous InGaZn₄O₇, eV": 2.47, "start": {"iao_charges": {"H274": -0.26, "H275": 0.4, "Al155": 1.23, "Al165": 1.31, "Al151": 1.37, "O206": -0.78}}, "top": {"iao_charges": {"H275": 0.24, "Al155": 1.3, "Al165": 1.34, "Al151": 1.37, "O206": -0.84}}, "end": {"iao_charges": {"H274": 0.06, "H275": -0.01, "Al155": 1.33, "Al165": 1.37, "Al151": 1.37, "O206": -0.91}}}, "ends_in_HSE06": {"start": [{"atom": "H274", "bonds_angstrom": {"Al155": 1.61}}, {"atom": "H275", "bonds_angstrom": {"O206": 0.98}}, {"atom": "Al155", "bonds_angstrom": {"H274": 1.61, "O218": 1.725, "O270": 1.73, "O201": 1.734}, "bond_angles_degrees": [91.8, 100.8, 108.5, 110.7, 115.6, 126.8]}, {"atom": "Al165", "bonds_angstrom": {"O254": 1.717, "O107": 1.768, "O201": 1.8, "O100": 1.823}, "bond_angles_degrees": [93.9, 93.9, 97.5, 110.6, 115.9, 141.3]}, {"atom": "Al151", "bonds_angstrom": {"O206": 1.807, "O225": 1.823, "O209": 1.833, "O100": 1.841}, "bond_angles_degrees": [96.0, 99.6, 102.8, 105.0, 118.5, 136.5]}, {"atom": "O206", "bonds_angstrom": {"H275": 0.98, "Al151": 1.807, "Al167": 1.904}, "bond_angles_degrees": [102.0, 110.6, 143.6]}], "end": [{"atom": "H274", "bonds_angstrom": {"H275": 0.745}}, {"atom": "H275", "bonds_angstrom": {"H274": 0.745}}, {"atom": "Al155", "bonds_angstrom": {"O201": 1.718, "O218": 1.727, "O270": 1.74, "O227": 1.797}, "bond_angles_degrees": [91.4, 99.6, 108.2, 110.6, 121.1, 122.6]}, {"atom": "Al165", "bonds_angstrom": {"O254": 1.714, "O201": 1.737, "O107": 1.757, "O100": 1.795}, "bond_angles_degrees": [94.7, 99.0, 101.1, 112.6, 114.2, 133.4]}, {"atom": "Al151", "bonds_angstrom": {"O206": 1.74, "O100": 1.79, "O209": 1.804, "O225": 1.82}, "bond_angles_degrees": [88.7, 101.1, 113.6, 114.0, 114.1, 122.8]}, {"atom": "O206", "bonds_angstrom": {"Al151": 1.74, "Al167": 1.823, "Al164": 1.944}, "bond_angles_degrees": [91.4, 125.6, 139.5]}]}, "near_atoms_in_HSE06_angstrom": {"start": {"H275": [0.27, -0.72], "H274": [-0.42, 0.99, 1.04], "O206": [-0.52, -1.3, 0.12], "Al151": [-1.96, -0.42, 0.76], "O209": [-2.17, 0.68, -0.68], "O207": [2.07, -0.67, 0.82], "Al164": [-1.62, -0.07, -2.27], "Al155": [-0.02, 2.52, 0.72], "O261": [-0.54, -2.6], "Al167": [0.26, -3.03, -0.09], "O100": [-1.56, -0.22, 2.55], "O218": [1.69, 2.46, 0.93], "Al195": [1.56, -1.65, 2.2], "Al147": [3.03, 1.01, 1.09], "O266": [0.61, -3.04, 1.73], "O201": [-0.79, 3.09, 2.16], "Al165": [-1.02, 1.48, 2.93], "O270": [-0.57, 3.48, -0.62], "O230": [-0.13, -3.09, -1.92], "O252": [-2.52, -1.65, -2.27], "O225": [-3.58, -1.27, 0.74], "O87": [-1.02, 1.63, -3.14], "O244": [-1.29, -3.97, -0.11], "O107": [0.44, 1.62, 3.93], "Al169": [-1.11, -1.24, 4.01], "Al181": [-2.02, -3.3, -1.75], "Al182": [2.12, 4.2, 1.14], "O233": [-4.17, 1.19, 1.93], "O254": [-2.41, 1.96, 3.82], "Al153": [-4.86, -0.01, 0.8], "Al166": [-2.29, 1.49, -4.55], "O133": [2.38, 1.73], "Al158": [-1.12, 5.23, -0.02], "O227": [0.6, 5.28, 0.98], "Al173": [0.68, 3.38, 4.28], "O132": [-1.01, 3.95, 4.55], "O135": [-3.41, -0.1, 4.88], "O142": [-1.05, 2.38, -5.84]}, "top, those over 0.1 Å from the start": {"H275": [0.0, 0.0, 0.0], "H274": [0.3, 0.79, -0.08], "O206": [-0.76, -1.25, -0.1], "Al151": [-2.08, -0.55, 0.85], "O209": [-2.19, 0.7, -0.47], "Al164": [-1.58, -0.44, -1.83], "Al155": [-0.03, 2.41, 0.51], "Al167": [0.19, -2.88, -0.15], "O100": [-1.45, 2.51], "O266": [0.52, -2.96, 1.69], "O201": [-0.97, 2.76, 1.91], "Al165": [-1.06, 1.46, 3.05], "O270": [-0.55, 3.5, -0.72], "O252": [-2.65, -1.81, -2.13], "O225": [-3.68, -1.34, 0.8], "O87": [-0.96, 1.87, -3.41], "Al181": [-2.09, -3.47, -1.71], "Al166": [-2.44, -4.25], "O227": [0.55, 5.2, 1.05], "Al173": [0.75, 3.31, 4.33], "O132": [-0.96, 3.84, 4.39], "O142": [-0.61, 2.67, -6.56]}, "end, those over 0.1 Å from the start": {"H275": [-0.24, 0.0], "H274": [0.38, 0.76], "O206": [-0.91, -1.37], "Al151": [-2.07, -0.54, 0.79], "O209": [-2.27, 0.67, -0.53], "Al164": [-1.57, -0.48, -1.8], "Al155": [0.36, 3.44, 0.83], "Al167": [0.11, -2.88, -0.19], "O100": [-1.44, -0.12, 2.41], "Al195": [1.45, -1.64, 2.22], "Al147": [2.96, 0.84, 1.07], "O266": [0.47, -2.97, 1.65], "O201": [-0.77, 3.04, 2.06], "O270": [-0.52, 3.62, -0.66], "O230": [-0.17, -3.14, -2.02], "O252": [-2.66, -1.8, -2.26], "O225": [-3.71, 0.81], "O87": [-0.97, 1.86, -3.34], "Al169": [-1.29, -1.11, 4.05], "Al181": [-2.11, -3.42, -1.76], "Al182": [2.97, 3.68, 1.4], "O254": [-2.4, 2.04, 3.74], "Al166": [-2.43, 1.36, -4.24], "O133": [4.27, 2.49, 1.82], "Al158": [-1.25, 5.26, -0.09], "O227": [0.43, 5.22, 1.06], "Al173": [0.76, 3.34, 4.34], "O135": [-3.18, -0.17, 4.6], "O142": [-0.62, 2.66, -6.57]}}, "other_routes_in_r²SCAN": ["Its top lies 0.05 eV over the given one's.", "Its start relaxed to the end's bonds, or most of the way."], "run_times": ["r²SCAN relaxation in our DFT code (273 atoms): 41 s on 16 vCPUs (AMD EPYC).", "r²SCAN single point with a search for lower states in our DFT code, 4 runs (273 to 274 atoms): 136 to 287 s each on 16 vCPUs (AMD EPYC, Intel Xeon).", "sketches of the reaction's routes from a model of springs: 5 s on 2 vCPUs (AMD EPYC).", "searches for saddles and their ends with a learned potential, and not DFT (274 atoms): 62 s on one shared H100.", "r²SCAN single point in our DFT code, 4 runs (274 atoms): 46 to 130 s each on 16 vCPUs (AMD EPYC, Intel Xeon).", "r²SCAN relaxation of a reaction's end in our DFT code, 6 runs (274 atoms): 130 to 219 s each on 16 vCPUs (AMD EPYC, Intel Xeon).", "r²SCAN elastic band in our DFT code, 2 runs (274 atoms): 1,131 to 1,709 s each on 16 vCPUs (AMD EPYC).", "HSE06 relaxation in our DFT code (273 atoms): 400 s on 16 vCPUs (AMD EPYC).", "HSE06 single point with a search for lower states in our DFT code (273 atoms): 607 s on 32 vCPUs (AMD EPYC).", "HSE06 relaxation of a reaction's end in our DFT code, 2 runs (274 atoms): 19 to 20 s each on one H200.", "HSE06 elastic band in our DFT code (274 atoms): 145 s on one H200.", "HSE06 single point with a search for lower states in our DFT code, 3 runs (274 atoms): 36 to 38 s each on one H200.", "HISS single point with a search for lower states in our DFT code, 3 runs (274 atoms): 51 to 53 s each on one H200.", "HISS single point with a search for lower states in our DFT code (273 atoms): 625 s on 32 vCPUs (AMD EPYC).", "r²SCAN displacements of hydrogen in our DFT code, 3 runs (274 atoms): 435 to 500 s each on 16 vCPUs (AMD EPYC, Intel Xeon)."]}